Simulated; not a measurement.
{"formula": "GeSi7O16", "space_group": "P3_121", "property": "dielectric response", "method": {"name": "r²SCAN perturbation theory, at 0 K", "program": "dft", "known_error": "In our tests against measurements, in r²SCAN, electronic permittivities of main-group and closed-shell compounds were typically 4% too high (65 crystals), and static ones under 20 were 4% off (85, mostly measured at room temperature)."}, "notes": ["The indices and the reflectance, at normal incidence, hold well below the gap and above the vibrations, and the polarisability is by Clausius and Mossotti's relation. A single permittivity is a mean over directions, and the single index and the reflectance follow from the mean electronic permittivity. The principal indices are listed lowest first, and the birefringence is their spread.", "Tensors have x along a and y in the plane of a and b, and a Born tensor is that of the atom at its site's listed position, with a row for each direction of the field. An element's sites are numbered in the structure's order.", "The listed frequencies are harmonic, at Γ and transverse, with each degenerate set given once. Stability away from Γ wasn't calculated.", "The static permittivity is for a cell that keeps its shape, so it leaves out any part from a piezoelectric strain.", "The remaining notes are on the crystal's structure and ground state.", "The gap in r²SCAN is typically 20 to 30% too narrow, by our tests."], "structure": {"cell": {"a": 9.863, "c": 10.869}, "sites": [["Ge", "3a", 0.2342, 0, "1/3"], ["Si", "3a", 0.7353, 0, "1/3"], ["Si", "3b", 0.236, 0, "5/6"], ["Si", "3b", 0.7286, 0, "5/6"], ["Si", "6c", 0.2319, 0.5015, 0.3364], ["Si", "6c", 0.2345, 0.501, 0.8372], ["O", "6c", 0.0569, 0.8515, 0.28], ["O", "6c", 0.0657, 0.3689, 0.7857], ["O", "6c", 0.0721, 0.3667, 0.2747], ["O", "6c", 0.0735, 0.8663, 0.7739], ["O", "6c", 0.1336, 0.7057, 0.6092], ["O", "6c", 0.1417, 0.7081, 0.1136], ["O", "6c", 0.2057, 0.6379, 0.3937], ["O", "6c", 0.2106, 0.6373, 0.8961]], "relaxed_in": "r²SCAN", "starting_structure": "an ordered model of a disordered alloy, made by putting other elements into a structure from the Materials Project or the Crystallography Open Database and relaxing it with the learned potential PET-OMat"}, "values": {"static_permittivity": 4.65, "electronic_permittivity": 2.44, "ionic_permittivity": 2.2, "refractive_index": 1.56, "principal_refractive_indices": [1.56, 1.56, 1.569], "birefringence": 0.009, "reflectance_below_the_gap": 0.048, "electronic_polarisability_Å3_per_formula_unit": 23.7, "static_permittivity_tensor": [[4.57, 0, 0], [0, 4.57, 0], [0, 0, 4.8]], "electronic_permittivity_tensor": [[2.43, 0, 0], [0, 2.43, 0], [0, 0, 2.46]], "born_charges_e": [{"site": "Ge", "mean": 3.33, "tensor": [[3.0, 0, 0], [0, 3.58, -0.25], [0, 0.26, 3.4]]}, {"site": "Si1", "mean": 3.38, "tensor": [[3.04, 0, 0], [0, 3.64, -0.27], [0, 0.28, 3.46]]}, {"site": "Si2", "mean": 3.4, "tensor": [[3.06, 0, 0], [0, 3.65, -0.32], [0, 0.23, 3.51]]}, {"site": "Si3", "mean": 3.36, "tensor": [[2.99, 0, 0], [0, 3.55, -0.57], [0, 0.35, 3.52]]}, {"site": "Si4", "mean": 3.42, "tensor": [[3.04, -0.01, -0.01], [-0.01, 3.72, -0.32], [-0.02, 0.23, 3.51]]}, {"site": "Si5", "mean": 3.38, "tensor": [[3.03, 0, -0.03], [0.13, 3.7, -0.29], [0.12, 0.33, 3.41]]}, {"site": "O1", "mean": -1.65, "tensor": [[-1.27, -0.51, -0.38], [-0.35, -1.93, -0.75], [-0.19, -0.71, -1.75]]}, {"site": "O2", "mean": -1.66, "tensor": [[-1.33, -0.48, -0.26], [-0.54, -1.98, -0.63], [-0.33, -0.73, -1.66]]}, {"site": "O3", "mean": -1.71, "tensor": [[-1.32, -0.49, -0.34], [-0.45, -2.03, -0.72], [-0.26, -0.74, -1.77]]}, {"site": "O4", "mean": -1.69, "tensor": [[-1.34, -0.5, -0.32], [-0.46, -2.0, -0.69], [-0.27, -0.74, -1.74]]}, {"site": "O5", "mean": -1.7, "tensor": [[-2.25, -0.06, 0.76], [-0.03, -1.11, 0.08], [0.8, 0.16, -1.73]]}, {"site": "O6", "mean": -1.71, "tensor": [[-2.31, -0.09, 0.74], [-0.02, -1.08, 0.05], [0.74, 0.15, -1.74]]}, {"site": "O7", "mean": -1.7, "tensor": [[-1.33, 0.53, 0.33], [0.46, -2.04, -0.7], [0.25, -0.71, -1.73]]}, {"site": "O8", "mean": -1.72, "tensor": [[-1.32, 0.5, 0.33], [0.45, -2.09, -0.75], [0.27, -0.79, -1.75]]}], "infrared_active_frequencies_cm-1": [53, 61, 62, 70, 73, 74, 116, 116, 122, 123, 126, 131, 134, 144, 148, 164, 168, 172, 180, 186, 187, 216, 228, 244, 246, 249, 265, 267, 267, 279, 288, 294, 300, 307, 308, 321, 337, 344, 354, 358, 359, 363, 370, 391, 401, 403, 405, 414, 415, 422, 423, 428, 430, 435, 442, 446, 449, 451, 463, 484, 494, 500, 514, 555, 587, 617, 646, 654, 674, 674, 692, 718, 738, 743, 775, 781, 788, 791, 795, 798, 800, 813, 828, 838, 997, 1007, 1009, 1011, 1020, 1057, 1059, 1060, 1061, 1066, 1067, 1076, 1079, 1084, 1113, 1119, 1148, 1150, 1157, 1166, 1171, 1183, 1191, 1201], "permittivity_that_each_adds": [0.0, 0.0, 0.0, 0.0, 0.0, 0.0, 0.0, 0.0, 0.0, 0.0, 0.0, 0.01, 0.0, 0.0, 0.0, 0.0, 0.01, 0.0, 0.0, 0.0, 0.01, 0.01, 0.01, 0.01, 0.0, 0.05, 0.02, 0.02, 0.07, 0.0, 0.0, 0.01, 0.0, 0.03, 0.0, 0.0, 0.0, 0.02, 0.1, 0.04, 0.03, 0.11, 0.03, 0.02, 0.04, 0.0, 0.0, 0.0, 0.02, 0.0, 0.02, 0.0, 0.0, 0.06, 0.3, 0.0, 0.06, 0.0, 0.03, 0.16, 0.0, 0.03, 0.01, 0.0, 0.01, 0.0, 0.01, 0.0, 0.02, 0.03, 0.0, 0.0, 0.01, 0.0, 0.03, 0.02, 0.0, 0.01, 0.0, 0.01, 0.01, 0.0, 0.0, 0.0, 0.01, 0.16, 0.0, 0.05, 0.0, 0.0, 0.02, 0.14, 0.0, 0.14, 0.04, 0.08, 0.0, 0.02, 0.0, 0.0, 0.0, 0.01, 0.01, 0.0, 0.0, 0.0, 0.0, 0.0], "other_optical_frequencies_cm-1": [73, 137, 153, 174, 203, 211, 220, 247, 264, 305, 320, 338, 342, 354, 397, 415, 436, 458, 474, 517, 570, 636, 693, 732, 795, 805, 1017, 1069, 1078, 1089, 1126, 1140, 1171, 1188], "highest_polar_longitudinal_frequency_cm-1": 1223}, "ground_state": {"method": "r²SCAN", "program": "dft", "energy_above_hull_meV_per_atom": 13, "magnetic_order": "none"}, "notes_on_the_results": {"notes": ["Of the 2.20 that the ions add to the mean permittivity, 0.30 comes from the vibration at 442 cm⁻¹ (kinetic energy 76% O and 23% Si). The lowest vibration that adds 0.1 or more is at 363 cm⁻¹ (73% O and 25% Si), and adds 0.11. The polar vibrations' mean frequency, weighted by what each adds and taken over inverse squares, is 459 cm⁻¹. That leaves out those under 249 cm⁻¹, which together add only 0.06.", "The lowest optical vibration's kinetic energy is 64% O, 26% Si and 11% Ge, and the highest one's 73% O and 27% Si."]}, "run_times": {"this_property": ["r²SCAN DFPT Γ-point phonons, permittivity and Born charges with their ground state (72 atoms, 18 k-points, 18-point k-mesh for the density and further k-points of its own for the field's response): 7.2 min on 16 vCPUs (AMD EPYC)."]}}